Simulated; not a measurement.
{"material": "Bi(0001) on V-ended VB₂(0001) (aluminium diboride structure)", "family": "metal films on borides", "design": {"metal": "Bi(0001)", "substrate": "VB2(0001):V"}, "interface": "Bi(0001) on V-ended VB₂(0001) (aluminium diboride structure)", "metal_structure": "α-arsenic", "model": "A clean film on a clean face, at 0 K. It is strained to a common cell with at least six of its atoms to a layer, and never to a smaller one or a multiple of that, even where the two lattices match, so it usually meets the face at many different sites. The work of adhesion is the work to part them, or twice the metal's surface energy if that is less. The contact angle follows from it by the Young–Dupré equation.", "method": "r²SCAN+rVV10 with PAW at 450 eV, in the DFT code. The learned potential PET-MAD searched for the face's reconstruction and the film's placing, and DFT relaxed the lowest that it found, with the ceramic's lower half held and the film's outer layers rigid. There is no dipole correction. Each material's crystal and surface energy, and an insulator's band edges, were calculated once beforehand, and aren't among this design's timed runs.", "check_against_measurements": {"summary": "The work of adhesion was compared with published wetting, mostly read at second hand (Samsonov 1973, Passerone 2006 and 2007, and others). Nearly all is of liquid drops, whose works were divided by 0.78, the median ratio of the liquids' measured tensions to the calculated surface energies. On 18 pairs, changes were 1.21 J/m² off, against 1.36 for predicting none. All 18 were calculated to wet fully, though 13 were measured at over 90°, perhaps on oxidised faces. Each value is then twice the metal's surface energy, whatever the substrate. With one disputed pair, Cu on TiB₂, the method is no better than predicting no change. The height is unchecked. Those pairs are all on TiB₂, ZrB₂ and HfB₂, so the other borides are unchecked, as are films of Sb, Bi and compounds.", "properties": {"work of adhesion": {"bar": "missed, with an error in a change of 1.21 J/m² where at most 0.45 was allowed, and 55% of signs right where 80% were needed", "least_change_taken_as_resolved": "1.3 J/m²"}}}, "warnings": ["There is no spin–orbit coupling, which weakens the bonds of metallic bismuth, and lowers the conduction edge of a compound of lead or bismuth."], "work_of_adhesion_J_per_m2": 0.62, "work_to_part_J_per_m2": 1.72, "work_to_part_before_sides_relax_J_per_m2": 1.81, "work_to_part_by_PET_MAD_J_per_m2": 1.61, "given_back_as_sides_relax_J_per_m2": {"film": 0.07, "ceramic": 0.02}, "contact_angle_degrees": 0, "metal_surface_energy_J_per_m2": 0.31, "ceramic_surface_energy_mean_of_both_faces_J_per_m2": 3.79, "first_layer_above_highest_ceramic_atom_angstrom": 2.38, "first_layer_to_nearest_ceramic_atom": {"Bi–B": {"least_angstrom": 3.7, "mean_angstrom": 3.84, "film_atoms": 7, "film_atoms_near_the_least": 7, "near_means_within_angstrom": 0.35}, "Bi–V": {"least_angstrom": 2.64, "mean_angstrom": 2.75, "film_atoms": 7, "film_atoms_near_the_least": 7, "near_means_within_angstrom": 0.35}}, "in_the_top_angstrom_of_a_cell_of_the_bare_face": "1 V", "area_angstrom2": 123.3, "film_principal_strains": [-0.0022, -0.0022], "angle_as_laid_between_film_shortest_in_plane_bond_and_face_shortest_repeat_degrees": 19.1, "k_mesh": [3, 3, 1], "crystals": ["Bi is indexed in R-3m, with a = 4.521 Å, c = 12.034 Å, as DFT relaxed it. It started from the Crystallography Open Database's entry 9009658, which PET-MAD relaxed first."], "structure_relaxed_by_PET_MAD": {"cell_angstrom": [[11.934, 0.0, 0.0], [-5.967, 10.335, 0.0], [0.0, 0.0, 30.449]], "elements": ["B", "B", "B", "B", "B", "B", "B", "B", "B", "B", "B", "B", "B", "B", "B", "B", "B", "B", "B", "B", "B", "B", "B", "B", "B", "B", "B", "B", "B", "B", "B", "B", "V", "V", "V", "V", "V", "V", "V", "V", "V", "V", "V", "V", "V", "V", "V", "V", "B", "B", "B", "B", "B", "B", "B", "B", "B", "B", "B", "B", "B", "B", "B", "B", "B", "B", "B", "B", "B", "B", "B", "B", "B", "B", "B", "B", "B", "B", "B", "B", "V", "V", "V", "V", "V", "V", "V", "V", "V", "V", "V", "V", "V", "V", "V", "V", "B", "B", "B", "B", "B", "B", "B", "B", "B", "B", "B", "B", "B", "B", "B", "B", "B", "B", "B", "B", "B", "B", "B", "B", "B", "B", "B", "B", "B", "B", "B", "B", "V", "V", "V", "V", "V", "V", "V", "V", "V", "V", "V", "V", "V", "V", "V", "V", "Bi", "Bi", "Bi", "Bi", "Bi", "Bi", "Bi", "Bi", "Bi", "Bi", "Bi", "Bi", "Bi", "Bi", "Bi", "Bi", "Bi", "Bi", "Bi", "Bi", "Bi", "Bi", "Bi", "Bi", "Bi", "Bi", "Bi", "Bi", "Bi", "Bi", "Bi", "Bi", "Bi", "Bi", "Bi", "Bi", "Bi", "Bi", "Bi", "Bi", "Bi", "Bi"], "positions_angstrom": [[0.0, 1.723, 5.5], [-1.492, 4.307, 5.5], [-2.983, 6.89, 5.5], [-4.475, 9.474, 5.5], [2.984, 1.723, 5.5], [1.492, 4.307, 5.5], [0.0, 6.89, 5.5], [-1.492, 9.474, 5.5], [5.967, 1.723, 5.5], [4.475, 4.307, 5.5], [2.984, 6.89, 5.5], [1.492, 9.474, 5.5], [8.95, 1.723, 5.5], [7.459, 4.307, 5.5], [5.967, 6.89, 5.5], [4.475, 9.474, 5.5], [1.492, 0.862, 5.5], [0.0, 3.446, 5.5], [-1.492, 6.029, 5.5], [-2.983, 8.613, 5.5], [4.475, 0.862, 5.5], [2.984, 3.446, 5.5], [1.492, 6.029, 5.5], [0.0, 8.613, 5.5], [7.459, 0.862, 5.5], [5.967, 3.446, 5.5], [4.475, 6.029, 5.5], [2.984, 8.613, 5.5], [10.442, 0.862, 5.5], [8.95, 3.446, 5.5], [7.459, 6.029, 5.5], [5.967, 8.613, 5.5], [-0.0, 0.0, 7.028], [-1.492, 2.584, 7.028], [-2.984, 5.168, 7.028], [-4.475, 7.751, 7.028], [2.983, 0.0, 7.028], [1.492, 2.584, 7.028], [-0.0, 5.168, 7.028], [-1.492, 7.751, 7.028], [5.967, 0.0, 7.028], [4.475, 2.584, 7.028], [2.983, 5.168, 7.028], [1.492, 7.751, 7.028], [8.95, 0.0, 7.028], [7.458, 2.584, 7.028], [5.967, 5.168, 7.028], [4.475, 7.751, 7.028], [0.0, 1.722, 8.507], [-1.492, 4.306, 8.507], [-2.983, 6.89, 8.507], [-4.475, 9.474, 8.507], [2.983, 1.722, 8.507], [1.492, 4.306, 8.507], [0.0, 6.89, 8.507], [-1.492, 9.474, 8.507], [5.967, 1.722, 8.507], [4.475, 4.306, 8.507], [2.983, 6.89, 8.507], [1.492, 9.474, 8.507], [8.95, 1.722, 8.507], [7.458, 4.306, 8.507], [5.967, 6.89, 8.507], [4.475, 9.474, 8.507], [1.492, 0.861, 8.507], [-0.0, 3.445, 8.507], [-1.492, 6.029, 8.507], [-2.983, 8.612, 8.507], [4.475, 0.861, 8.507], [2.983, 3.445, 8.507], [1.492, 6.029, 8.507], [-0.0, 8.612, 8.507], [7.458, 0.861, 8.507], [5.967, 3.445, 8.507], [4.475, 6.029, 8.507], [2.983, 8.612, 8.507], [10.442, 0.861, 8.507], [8.95, 3.445, 8.507], [7.458, 6.029, 8.507], [5.967, 8.612, 8.507], [-0.0, 0.001, 10.01], [-1.49, 2.579, 10.003], [-2.985, 5.171, 9.998], [-4.475, 7.752, 10.011], [2.982, -0.004, 9.998], [1.49, 2.585, 10.001], [0.003, 5.169, 10.001], [-1.49, 7.752, 10.01], [5.97, -0.0, 10.009], [4.48, 2.588, 10.003], [2.984, 5.166, 10.001], [1.487, 7.753, 10.003], [8.95, 0.003, 10.009], [7.457, 2.583, 10.01], [5.967, 5.166, 10.011], [4.48, 7.752, 9.998], [-0.002, 1.722, 11.555], [-1.486, 4.305, 11.511], [-2.98, 6.895, 11.564], [-4.48, 9.474, 11.566], [2.982, 1.728, 11.51], [1.492, 4.307, 11.548], [0.002, 6.894, 11.555], [-1.49, 9.466, 11.548], [5.975, 1.725, 11.569], [4.479, 4.305, 11.557], [2.98, 6.886, 11.512], [1.486, 9.48, 11.567], [8.949, 1.716, 11.567], [7.452, 4.31, 11.551], [5.97, 6.886, 11.566], [4.482, 9.478, 11.549], [1.482, 0.863, 11.546], [0.004, 3.441, 11.54], [-1.485, 6.037, 11.543], [-2.984, 8.609, 11.563], [4.48, 0.863, 11.517], [2.986, 3.451, 11.54], [1.487, 6.029, 11.54], [-0.001, 8.612, 11.578], [7.459, 0.862, 11.564], [5.967, 3.447, 11.58], [4.479, 6.02, 11.546], [2.981, 8.617, 11.518], [10.444, 0.862, 11.576], [8.948, 3.442, 11.519], [7.456, 6.033, 11.564], [5.972, 8.614, 11.563], [5.966, 10.344, 12.942], [10.434, 2.62, 12.894], [8.969, 5.143, 12.849], [7.461, 7.752, 12.924], [-2.965, 10.361, 12.85], [1.515, 2.579, 12.891], [-0.014, 5.152, 12.89], [-1.482, 7.747, 12.942], [-0.036, 10.353, 12.917], [4.448, 2.557, 12.892], [2.979, 5.188, 12.893], [1.529, 7.741, 12.894], [2.989, 10.297, 12.912], [7.495, 2.605, 12.918], [5.961, 5.164, 12.946], [4.447, 7.751, 12.85], [9.378, 9.506, 15.294], [11.885, 2.401, 15.245], [12.586, 6.574, 15.242], [19.423, 0.819, 15.236], [15.844, 3.899, 15.245], [16.919, 8.486, 15.303], [8.059, 5.192, 15.302], [10.051, 7.16, 17.018], [6.676, 10.254, 17.013], [13.441, 4.284, 17.258], [14.233, 8.686, 17.02], [16.891, 1.387, 16.978], [17.623, 5.785, 17.012], [9.208, 2.758, 16.984], [7.474, 7.732, 19.325], [10.031, 0.35, 19.325], [10.883, 4.779, 19.325], [11.736, 9.209, 19.325], [14.293, 1.826, 19.325], [15.145, 6.256, 19.325], [18.555, 3.303, 19.325], [9.178, 9.701, 20.938], [11.736, 2.319, 20.938], [12.588, 6.748, 20.938], [19.407, 0.842, 20.938], [15.998, 3.795, 20.938], [16.85, 8.224, 20.938], [8.326, 5.272, 20.938], [10.031, 7.24, 23.336], [6.621, 10.193, 23.336], [13.44, 4.287, 23.336], [14.293, 8.716, 23.336], [16.85, 1.334, 23.336], [17.702, 5.764, 23.336], [9.178, 2.811, 23.336], [7.474, 7.732, 24.949], [10.031, 0.35, 24.949], [10.883, 4.779, 24.949], [11.736, 9.209, 24.949], [14.293, 1.826, 24.949], [15.145, 6.256, 24.949], [18.555, 3.303, 24.949]]}, "structure_relaxed_by_DFT": {"cell_angstrom": [[11.934, 0.0, 0.0], [-5.967, 10.335, 0.0], [0.0, 0.0, 30.449]], "elements": ["B", "B", "B", "B", "B", "B", "B", "B", "B", "B", "B", "B", "B", "B", "B", "B", "B", "B", "B", "B", "B", "B", "B", "B", "B", "B", "B", "B", "B", "B", "B", "B", "V", "V", "V", "V", "V", "V", "V", "V", "V", "V", "V", "V", "V", "V", "V", "V", "B", "B", "B", "B", "B", "B", "B", "B", "B", "B", "B", "B", "B", "B", "B", "B", "B", "B", "B", "B", "B", "B", "B", "B", "B", "B", "B", "B", "B", "B", "B", "B", "V", "V", "V", "V", "V", "V", "V", "V", "V", "V", "V", "V", "V", "V", "V", "V", "B", "B", "B", "B", "B", "B", "B", "B", "B", "B", "B", "B", "B", "B", "B", "B", "B", "B", "B", "B", "B", "B", "B", "B", "B", "B", "B", "B", "B", "B", "B", "B", "V", "V", "V", "V", "V", "V", "V", "V", "V", "V", "V", "V", "V", "V", "V", "V", "Bi", "Bi", "Bi", "Bi", "Bi", "Bi", "Bi", "Bi", "Bi", "Bi", "Bi", "Bi", "Bi", "Bi", "Bi", "Bi", "Bi", "Bi", "Bi", "Bi", "Bi", "Bi", "Bi", "Bi", "Bi", "Bi", "Bi", "Bi", "Bi", "Bi", "Bi", "Bi", "Bi", "Bi", "Bi", "Bi", "Bi", "Bi", "Bi", "Bi", "Bi", "Bi"], "positions_angstrom": [[0.0, 1.723, 5.5], [-1.492, 4.307, 5.5], [-2.983, 6.89, 5.5], [-4.475, 9.474, 5.5], [2.984, 1.723, 5.5], [1.492, 4.307, 5.5], [0.0, 6.89, 5.5], [-1.492, 9.474, 5.5], [5.967, 1.723, 5.5], [4.475, 4.307, 5.5], [2.984, 6.89, 5.5], [1.492, 9.474, 5.5], [8.95, 1.723, 5.5], [7.459, 4.307, 5.5], [5.967, 6.89, 5.5], [4.475, 9.474, 5.5], [1.492, 0.862, 5.5], [0.0, 3.446, 5.5], [-1.492, 6.029, 5.5], [-2.983, 8.613, 5.5], [4.475, 0.862, 5.5], [2.984, 3.446, 5.5], [1.492, 6.029, 5.5], [0.0, 8.613, 5.5], [7.459, 0.862, 5.5], [5.967, 3.446, 5.5], [4.475, 6.029, 5.5], [2.984, 8.613, 5.5], [10.442, 0.862, 5.5], [8.95, 3.446, 5.5], [7.459, 6.029, 5.5], [5.967, 8.613, 5.5], [-0.0, 0.0, 7.028], [-1.492, 2.584, 7.028], [-2.984, 5.168, 7.028], [-4.475, 7.751, 7.028], [2.983, 0.0, 7.028], [1.492, 2.584, 7.028], [-0.0, 5.168, 7.028], [-1.492, 7.751, 7.028], [5.967, 0.0, 7.028], [4.475, 2.584, 7.028], [2.983, 5.168, 7.028], [1.492, 7.751, 7.028], [8.95, 0.0, 7.028], [7.458, 2.584, 7.028], [5.967, 5.168, 7.028], [4.475, 7.751, 7.028], [0.0, 1.722, 8.507], [-1.492, 4.306, 8.507], [-2.983, 6.89, 8.507], [-4.475, 9.474, 8.507], [2.983, 1.722, 8.507], [1.492, 4.306, 8.507], [0.0, 6.89, 8.507], [-1.492, 9.474, 8.507], [5.967, 1.722, 8.507], [4.475, 4.306, 8.507], [2.983, 6.89, 8.507], [1.492, 9.474, 8.507], [8.95, 1.722, 8.507], [7.458, 4.306, 8.507], [5.967, 6.89, 8.507], [4.475, 9.474, 8.507], [1.492, 0.861, 8.507], [0.0, 3.445, 8.507], [-1.492, 6.029, 8.507], [-2.983, 8.612, 8.507], [4.475, 0.861, 8.507], [2.983, 3.445, 8.507], [1.492, 6.029, 8.507], [0.0, 8.612, 8.507], [7.458, 0.861, 8.507], [5.967, 3.445, 8.507], [4.475, 6.029, 8.507], [2.983, 8.612, 8.507], [10.442, 0.861, 8.507], [8.95, 3.445, 8.507], [7.458, 6.029, 8.507], [5.967, 8.612, 8.507], [-0.0, 0.004, 10.01], [-1.49, 2.576, 10.011], [-2.985, 5.173, 10.007], [-4.475, 7.752, 10.003], [2.98, -0.004, 10.007], [1.488, 2.584, 10.009], [0.002, 5.17, 10.009], [-1.488, 7.75, 10.012], [5.97, -0.002, 10.011], [4.481, 2.59, 10.011], [2.985, 5.165, 10.01], [1.484, 7.754, 10.011], [8.95, 0.005, 10.011], [7.455, 2.582, 10.011], [5.963, 5.166, 10.012], [4.48, 7.75, 10.007], [-0.004, 1.723, 11.561], [-1.491, 4.304, 11.533], [-2.982, 6.895, 11.551], [-4.479, 9.474, 11.551], [2.985, 1.725, 11.533], [1.492, 4.307, 11.54], [0.002, 6.894, 11.562], [-1.49, 9.468, 11.543], [5.972, 1.723, 11.555], [4.478, 4.304, 11.563], [2.981, 6.892, 11.535], [1.489, 9.479, 11.556], [8.947, 1.72, 11.556], [7.452, 4.308, 11.541], [5.97, 6.887, 11.551], [4.48, 9.48, 11.538], [1.484, 0.865, 11.554], [-0.003, 3.439, 11.541], [-1.485, 6.035, 11.554], [-2.982, 8.609, 11.543], [4.478, 0.859, 11.53], [2.991, 3.447, 11.542], [1.488, 6.035, 11.541], [-0.0, 8.612, 11.576], [7.458, 0.862, 11.552], [5.966, 3.447, 11.574], [4.477, 6.021, 11.557], [2.984, 8.617, 11.53], [10.443, 0.863, 11.572], [8.946, 3.444, 11.532], [7.454, 6.031, 11.543], [5.97, 8.616, 11.541], [5.96, 10.326, 12.923], [10.42, 2.599, 12.899], [8.948, 5.169, 12.847], [7.457, 7.754, 12.88], [-2.984, 10.336, 12.849], [1.509, 2.594, 12.878], [-0.001, 5.146, 12.876], [-1.498, 7.76, 12.927], [-0.016, 10.342, 12.895], [4.474, 2.557, 12.896], [2.965, 5.18, 12.88], [1.515, 7.764, 12.899], [2.989, 10.321, 12.891], [7.469, 2.596, 12.893], [5.979, 5.168, 12.926], [4.476, 7.757, 12.848], [9.19, 9.641, 15.387], [11.945, 2.246, 15.24], [12.443, 6.586, 15.245], [19.419, 0.824, 15.25], [15.933, 4.007, 15.242], [16.865, 8.247, 15.402], [8.28, 5.27, 15.401], [10.013, 7.259, 17.037], [6.6, 10.143, 17.038], [13.442, 4.272, 17.155], [14.18, 8.595, 16.946], [16.823, 1.463, 16.909], [17.733, 5.748, 17.042], [9.318, 2.762, 16.918], [7.472, 7.724, 19.293], [10.029, 0.342, 19.293], [10.882, 4.771, 19.293], [11.734, 9.2, 19.293], [14.291, 1.818, 19.293], [15.144, 6.247, 19.293], [18.553, 3.294, 19.293], [9.177, 9.692, 20.906], [11.734, 2.31, 20.906], [12.586, 6.74, 20.906], [19.406, 0.834, 20.906], [15.996, 3.787, 20.906], [16.848, 8.216, 20.906], [8.324, 5.263, 20.906], [10.029, 7.232, 23.304], [6.62, 10.184, 23.304], [13.439, 4.279, 23.304], [14.291, 8.708, 23.304], [16.848, 1.326, 23.304], [17.701, 5.755, 23.304], [9.177, 2.802, 23.304], [7.472, 7.724, 24.917], [10.029, 0.342, 24.917], [10.882, 4.771, 24.917], [11.734, 9.2, 24.917], [14.291, 1.818, 24.917], [15.144, 6.247, 24.917], [18.553, 3.294, 24.917]]}, "work_of_adhesion_is_capped": "The calculated work to part is larger than the metal's own work of cohesion, so the work of adhesion is the latter. The work to part is the interface's, and a margin of under about 0.1 J/m² doesn't settle which would break first.", "run_times": ["search of a film's placings with PET-MAD (186 atoms): 216 s on 16 vCPUs (Intel Xeon).", "r²SCAN+rVV10 relaxation of a slab, 5 runs (42 to 186 atoms): 52 to 598 s each on 16 vCPUs (AMD EPYC, Intel Xeon)."]}